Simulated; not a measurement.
{"formula": "Ba2Pd5Ge4", "space_group": "Cmce", "property": "Bader charges", "method": {"name": "r²SCAN, with Bader's analysis of the density", "program": "our DFT code", "known_error": "In our tests on over 100 crystals, our DFT code's and VASP's mean charges of an element differed by 0.01 e in the median, and by about 0.3 e at most, in perchlorates, where our DFT code's match a calculation with all the electrons."}, "notes": ["Sites are numbered by element in the order of the structure's list, and are given only where an element's atoms differ by 0.05 e or more.", "A Bader charge is not an oxidation state: in a salt it's usually smaller, and in an alloy it also counts how the atoms share the space.", "Our own script averages the atoms' charges, and gives any maximum of the density on a bond between two like atoms of a non-metal or metalloid to those atoms.", "Electrons between the atoms, as in an electride, count as an atom's unless the density has a maximum there."], "caution": "The crystal's structure or ground state is in some doubt; see the notes after the results.", "structure": {"cell": {"a": 11.092, "b": 14.227, "c": 5.894}, "sites": [["Ba", "8f", 0, 0.1431, 0.4642], ["Pd", "4a", 0, 0, 0], ["Pd", "8e", 0.25, 0.0241, 0.25], ["Pd", "8e", 0.25, 0.2269, 0.25], ["Ge", "16g", 0.1695, 0.1238, 0.9403]], "relaxed_in": "r²SCAN", "starting_structure": "a measured one from the Crystallography Open Database"}, "values": {"mean_charges_e": {"Ba": 1.32, "Pd": -0.53, "Ge": 0.01}, "charges_of_unlike_sites_e": {"Pd1": -0.49, "Pd2": -0.52, "Pd3": -0.56}, "mean_basin_volumes_Å3": {"Ba": 26.6, "Pd": 20.7, "Ge": 18.9}}, "ground_state": {"method": "r²SCAN", "program": "our DFT code", "energy_above_hull_meV_per_atom": 0, "magnetic_order": "none"}, "notes_on_the_results": {"notes": ["The remaining notes are on the crystal's structure and ground state.", "Learned potentials relaxed some other structures of this formula and put them higher, and DFT didn't calculate them, so one may still be lower."]}, "run_times": {"this_property": ["Our DFT code, r²SCAN single point with Bader charges (22 atoms, 216 k-points): 26 s on 16 vCPUs (AMD EPYC)."]}}